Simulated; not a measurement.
{"step": "Al(C2H5)3Cl* → Al(C2H5)3* + Cl*", "face": "D0₂₃-ZrAl₃(110)", "about": "Part of a network of reactions for the thermal atomic layer deposition of ZrAl3 on itself. The slab was cut from the crystal at rev-vdW-DF2's lattice (a = 4.007, c = 17.296 Å), and is 8.6 Å thick, with its lowest 57% of atoms held and Al outermost. In rev-vdW-DF2 it had the lowest surface energy of 26 endings of 5 low-index faces that aren't polar, each in its smallest cell, at chemical potentials midway between those of the film's equilibria with its two neighbouring solids. In rev-vdW-DF2's tests of this slab with Cl, CO and an adatom, a finer k-mesh than the energies' moved an energy of adsorption by up to 0.03 eV (1.9%), a wider cell (where the site was the same) by 0.01 eV (0.7%), and more held layers by 0.05 eV (3.6%), where the percentages are of those energies' mean size. The film is taken to be this form of the crystal, though it may grow in another, or be amorphous.", "method": "Plane-wave PAW DFT in our DFT code. rev-vdW-DF2 made the structures and vibrations, from starts that learned potentials proposed, and r²SCAN+rVV10, optB88-vdW and RPBE are single points on those structures. optB88-vdW is close kin to rev-vdW-DF2, so their agreement shows little, and RPBE has no dispersion, so it binds large fragments too weakly. A star marks what is adsorbed. Each fragment is alone in its cell on a clean face, where a film that grows is crowded and rough. Energies are electronic, with no zero-point energy unless they say so. The slab is Al66Zr18, with its lowest 48 atoms held, in a cell of 1.47 nm² by 30 Å, with a dipole correction. Its k-mesh is 2×2 shifted for structures and 3×3 shifted for energies, which are extrapolated from a Gaussian smearing of 0.2 eV. Each energy had a search for lower electronic states. rev-vdW-DF2's also tested for a magnet, and the other methods have spin only where it found one. Wavenumbers are with the slab held still, so by the reduced mass the stretch of a bond to one of its atoms is too low, by up to about half where that atom is much the lighter. Reactants and products are each at their lowest found, and apart, from runs that aren't among those timed here. For a metal complex that any cycle doses, a whole silane, H2, O2, O3 and N2O, that is only among the forms in which it lands from the gas. Atoms count as bonded within 1.22 times the sum of their covalent radii plus 0.1 Å, and hollows of different stacking aren't told apart.", "search": "The learned potential PET-MAD began 18 scans and 40 guesses with the bonds half made, and refined the lowest, which it also tried at 24 other places. Another learned potential climbed from 32 copies of the lowest tops. DFT tried 3 of the lowest paths, and a lower one may exist. Moves between sites and conformers are taken to be faster than the step. One calculator jumped between all these structures, which is the likely cause of any warning on its trajectory's energy.", "known_errors": ["Against 15 barriers of small molecules on Ru, Rh, Ir and NiAl, derived from measurements (three are those of functionals that match molecular beams, one of them RPBE), the mean absolute error was 0.41 eV (46% of the mean size) in rev-vdW-DF2, 0.50 (55%) in r²SCAN+rVV10, 0.35 (39%) in optB88-vdW and 0.16 (18%) in RPBE. On average rev-vdW-DF2 put the 7 from the gas 0.56 eV (77%) too low, the 5 splittings on the surface 0.29 eV (31%) too low and the 3 recombinations 0.28 eV (22%) too high. In rev-vdW-DF2, 29 differences between them of over 0.2 eV (0.87 on average) were 58% off, and 86% had the right sign. So rev-vdW-DF2 missed our pass mark (0.2 eV and 25%, with differences under 50% off and 85% right in sign). RPBE met it. Trends between faces are barely tested. No measured case had a halogen, a precursor or a large ligand, or was on Mo or a silicide.", "In all 26 whole reactions that were checked against tabulated enthalpies (of metal halides, carbonyls and RuO₄), all four methods put the way from the gaseous precursor to the film too far uphill, by a mean 1.6 to 1.9 eV a molecule (47% to 57% of the mean size). Their spread doesn't show this error, and how it's shared among the steps is unknown.", "A random 162 steps were searched again on PET-MAD alone, about three times as hard and from another seed. In rev-vdW-DF2 its top was over 0.1 eV lower (about 14% of a typical barrier) in 24, and that much higher in 11. Only 10 of the lower ones were converged saddles that lead to the products, and those were at most 0.5 eV lower.", "As a test of the program alone, VASP made r²SCAN+rVV10 single points on the same structures for 1099 steps of smaller fragments without spin. Its barriers differed from our DFT code's by a mean 0.004 eV (0.6% of their mean size), and by at most 0.03."], "outcome": "On the lowest proposed path DFT couldn't converge this step's saddle, so the barrier is only an estimate, which may be too high or too low. The top is no stationary point: DFT relaxed it with its reacting coordinates held where PET-MAD's path was highest, and with springs on any other bond within the adsorbate that was about to part. ", "reaction_energy_eV": {"rev-vdW-DF2": -0.49, "r²SCAN+rVV10": -0.58, "optB88-vdW": -0.31, "RPBE": -0.07, "range": "0.51 eV, 141% of their mean size (0.27 eV without RPBE)", "signs": "agree"}, "in_rev-vdW-DF2": {"apart": {"Al(C2H5)3Cl*": "C to 1 Al; Cl to 1 Al", "Al(C2H5)3*": "Al to 2 Al and 1 Zr; C to 1 Al (×2)", "Cl*": "Cl to 2 Al"}, "at_the_top": {"bonds_to_the_slab_Å": {"Cl23–Al(s)": [2.38, 2.46]}, "own_bonds_Å": {"Al1–C2": 1.99, "C2–C5": 1.53, "Al1–C9": 1.99, "C9–C12": 1.53, "Al1–C16": 1.98, "C16–C19": 1.54}, "bader_charge_e": -0.97, "bader_charges_e": {"Al1": 2.22, "C2": -0.66, "C5": 0.03, "C9": -0.68, "C12": 0.03, "C16": -0.67, "C19": 0.04, "Cl23": -0.88}, "work_function_eV": {"clean": 4.21, "with_it": 4.18}, "largest_move_of_a_slab_atom_Å": 0.12, "wavenumbers_cm-1": "27i 24 33 45 53 56 77 82 89 101 105 107 113 129 185 197 210 222 252 257 333 472 512 560 580 633 645 877 886 907 916 935 938 979 996 1010 1136 1173 1181 1202 1212 1217 1358 1361 1367 1373 1383 1394 1434 1437 1445 1448 1452 1461 2772 2860 2881 2889 2891 2900 2905 2924 2942 2943 2961 2973 2977 2994 2997"}}, "notes": ["Past the top further bonds part, to give Al(C2H5)2* + C2H5* + Cl*, so the path doesn't end at the equation's products, and any backward rate follows only from detailed balance."], "run_times": ["a search for a fragment's poses with the learned potential PET-MAD (107 atoms): 901 s on 16 vCPUs (Intel Xeon).", "a search for a step's saddles with the learned potential PET-MAD (107 atoms): 1,888 s on 16 vCPUs (Intel Xeon).", "rev-vdW-DF2 search for a saddle and its ends in our DFT code, with the learned potential PET-MAD choosing the steps, 2 runs (107 atoms): 258 to 3,562 s each on 16 vCPUs (Intel Xeon).", "rev-vdW-DF2 relaxation of a slab in our DFT code (84 atoms): 34 s on 16 vCPUs (Intel Xeon).", "rev-vdW-DF2 single point on a slab in our DFT code, with a search for lower electronic states, 3 runs (84 to 107 atoms): 39 to 377 s each on 16 vCPUs (AMD EPYC, Intel Xeon).", "r²SCAN+rVV10 single point on a slab in our DFT code, with a search for lower electronic states, 2 runs (84 to 107 atoms): 347 to 402 s each on 16 vCPUs (Intel Xeon).", "optB88-vdW single point on a slab in our DFT code, with a search for lower electronic states, 2 runs (84 to 107 atoms): 39 to 59 s each on 16 vCPUs (AMD EPYC).", "RPBE single point on a slab in our DFT code, with a search for lower electronic states, 2 runs (84 to 107 atoms): 52 s each on 16 vCPUs (AMD EPYC, Intel Xeon).", "searches for saddles and their ends with a learned potential, and not DFT (107 atoms): 8 s on one shared H100.", "rev-vdW-DF2 force constants of an adsorbate by finite differences in our DFT code, 4 runs (107 atoms): 491 to 902 s each on 16 vCPUs (AMD EPYC, Intel Xeon)."]}